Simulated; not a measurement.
{"formula": "Ra2NBr", "space_group": "R-3m", "property": "refractive index and optical absorption", "method": {"name": "r²SCAN+rVV10 by independent particles, moved to HSE06's gap, without excitons, local fields, phonons or spin–orbit coupling", "program": "dft", "known_error": "In our tests on 54 crystals with direct gaps over 1.2 eV, it missed the refractive index measured below the gap by 3% on average, while Abbe numbers were about a quarter too high, and absorption near the edge was often only half the measured."}, "notes": ["The onsets share the error of HSE06's gap. In our tests on 150 semiconductors to which it gave 1 to 4 eV, HSE06 missed the measured gap by 0.3 eV on average, and was up to about 1 eV too narrow in ionic ones.", "Coordinates of k are in the reciprocal axes of the conventional cell.", "The remaining notes are on the crystal's structure and ground state.", "Nearly all the compounds of Ra from which the hull is built are copies of like elements' compounds, so a missing competing phase is likelier than usual."], "caution": "Some of these results are doubtful; see the notes after them.", "structure": {"cell": {"a": 4.217, "c": 24.556}, "sites": [["Ra", "6c", 0, 0, 0.2712], ["N", "3a", 0, 0, 0], ["Br", "3b", 0, 0, 0.5]], "relaxed_in": "r²SCAN+rVV10", "starting_structure": "a guess, made by putting other elements into another crystal's structure, with its cell estimated from like compounds, by learned potentials and a fit to DFT's volumes"}, "values": {"refractive_index_at_long_wavelengths": 2.24, "electronic_permittivity": 5.04, "refractive_index_at_589_nm": 2.43, "refractive_index_at_589_nm_by_polarisation": {"across c": 2.44, "along c": 2.42}, "birefringence_at_long_wavelengths": 0.022, "birefringence_at_589_nm": 0.027, "abbe_number": null, "onset_of_direct_absorption_at_1_per_μm_eV": 2.51, "onset_above_band_gap_eV": 0.97, "onset_of_direct_absorption_at_10_per_μm_eV": 2.98, "direct_absorption_at_589_nm_per_μm": 0.2, "efficiency_of_an_ideal_solar_cell_0.5_μm_thick_by_direct_absorption_percent": 9.4}, "ground_state": {"method": "r²SCAN+rVV10", "program": "dft", "energy_above_hull_meV_per_atom": 0, "magnetic_order": "none"}, "notes_on_the_results": {"notes": ["Every transition is moved up by 0.66 eV, which makes the least direct gap 1.83 eV, as in HSE06. The band gap in HSE06 is 1.54 eV, and without phonons nothing is absorbed between the two.", "The transition across r²SCAN+rVV10's least direct gap, at the zone-boundary point k = (0, 0.5, 1), is weak: its Kane energy 2|p|²/m is 0.01 eV, as a mean over polarisations (0.02 across c and 0.01 along c). The first transition at that point whose mean Kane energy is 1 eV or more lies 2.82 eV higher.", "Direct absorption that is under 1 per μm, but can still matter in a thick piece, begins at the least direct gap of 1.83 eV.", "Some polarisation reaches 1 per μm at 2.50 eV, and at 2.72 eV all of them do, a spread of 0.22 eV. By axis, it is first reached at 2.50 eV across c and 2.72 eV along c.", "Up to 9 eV, the mean ε₂, smoothed by 0.1 eV, has peaks of 5.2 at 4.9 eV and 4.4 at 7.2 eV.", "Light of 589 nm lies above the direct gap, so the index there is the real part of a complex one, which we haven't tested and which can change fast with the wavelength. The mean index rises by 0.2403 from 656 to 486 nm, for an Abbe number of 6.0, which doesn't count, since the crystal absorbs at or near those wavelengths.", "Sunlight (AM1.5G) offers 27.7 mA/cm² above the band gap of 1.54 eV, of which a film 500 nm thick on a mirror, with no reflection at its front, absorbs 8.5 by direct transitions. With only the radiative loss of a perfect absorber with that gap, a film's efficiency would be 9.4%.", "Spin–orbit coupling, which is left out, narrows the least direct gap by 0.07 eV, and may move the onsets by as much.", "The remaining notes are on the crystal's structure and ground state.", "At its size, the gap in r²SCAN+rVV10 is typically 20 to 40% too narrow, by our tests, and can be under half the real one."]}, "run_times": {"this_property": ["HSE06 single point with band energies (4 atoms, 196 k-points, bands at 2 k-points): 27 s on 16 vCPUs (Intel Xeon).", "r²SCAN+rVV10 single point with independent-particle optics, 2 runs (4 atoms, 196 k-points): 21 s (1 k-point for the optics, 18 empty bands) and 4.9 min (33 empty bands, k·p interpolation between the k-points) on 4 vCPUs (Intel Xeon).", "Together these used 28 vCPU-minutes."]}}